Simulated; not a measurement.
{"formula": "Ba5Bi2O10", "space_group": "Cc", "property": "surface energy and band edges", "of": {"face": "(0 1 0)", "termination": "Ba2O2, with O at 0.57 Å beneath it as cut"}, "method": {"name": "r²SCAN on a slab, with HSE06 for the band edges that are marked so", "program": "dft", "known_error": "In our tests on ten faces, ionisation energies were on average 0.4 eV off in HSE06 and 0.8 in r²SCAN, and up to 1.1 and 1.7 too low (MgO), and seven faces' affinities 0.3 and 0.4 eV off on average, and up to 0.9 and 1.2; the surface energy is untested."}, "notes": ["The band edges are the crystal's own, and leave out the face's states in the gap.", "The cut parts a slightly buckled plane of atoms, and a face that ends in the whole plane can have very different values.", "The slab is bare and stoichiometric. A learned potential (PET-OMat) chose its cut and starting positions, from which r²SCAN relaxed it, with its middle held. A reconstruction may have been missed.", "The remaining notes are on the crystal's structure and ground state.", "The gap in r²SCAN is typically 20 to 30% too narrow, by our tests."], "caution": "Some of these results are doubtful; see the notes after them.", "structure": {"cell": {"a": 6.254, "b": 10.869, "c": 18.474, "beta": 88.55}, "sites": [["Ba", "4a", 0, 0.0088, 0], ["Ba", "4a", 0.0223, 0.0145, 0.7442], ["Ba", "4a", 0.0226, 0.3175, 0.8951], ["Ba", "4a", 0.0475, 0.3409, 0.3507], ["Ba", "4a", 0.505, 0.1685, 0.6235], ["Bi", "4a", 0.0241, 0.3473, 0.7042], ["Bi", "4a", 0.4951, 0.1716, 0.0416], ["O", "4a", 0.0899, 0.4811, 0.2439], ["O", "4a", 0.182, 0.2136, 0.4779], ["O", "4a", 0.2532, 0.3829, 0.6112], ["O", "4a", 0.2119, 0.2353, 0.0032], ["O", "4a", 0.2562, 0.2541, 0.7586], ["O", "4a", 0.2699, 0.1843, 0.2745], ["O", "4a", 0.3157, 0.067, 0.1256], ["O", "4a", 0.4463, 0.4184, 0.3729], ["O", "4a", 0.5182, 0.0174, 0.9781], ["O", "4a", 0.4655, 0.3077, 0.132]], "relaxed_in": "r²SCAN", "starting_structure": "a guess, made by putting other elements into another crystal's structure, and relaxing or resizing it with learned potentials", "slab": {"atoms": 102, "thickness_A": 16.3, "surface_cell": {"a": 6.25, "b": 18.47, "gamma": 91.4}}}, "values": {"surface_energy_J_per_m2": 0.72, "ionisation_energy_eV": 4.23, "electron_affinity_eV": 2.36, "ionisation_energy_hse06_eV": 4.89, "electron_affinity_hse06_eV": 2.1, "gap_at_face_eV": 1.08, "filled_surface_states_above_valence_top_eV": 0.15, "empty_surface_states_below_conduction_bottom_eV": 0.64, "tensile_surface_stress_averaged_over_directions_N_per_m": 0.2, "outer_atoms_move_out_from_slab_middle_A": {"O": {"least": -0.12, "greatest": 0.03}, "Ba": -0.09}}, "ground_state": {"method": "r²SCAN", "program": "dft", "energy_above_hull_meV_per_atom": 5, "magnetic_order": "none"}, "notes_on_the_results": {"notes": ["The cut breaks 13.9 Ba–O (2.66 to 3.34 Å) and 1.7 Bi–O (2.05 Å) bonds per nm², besides 3.5 Ba–O (3.36 to 3.48 Å) contacts, for the two new faces together.", "The values leave out spin–orbit coupling, which takes the crystal's gap from 1.87 to 1.89 eV, and can move both band edges.", "Another cut of this face, which the learned potential puts about as low or lower, wasn't calculated to the end or failed a check.", "The remaining notes are on the crystal's structure and ground state.", "The crystal's relaxation moved far from the starting structure."]}, "run_times": {"this_property": ["The learned potential PET-OMat, first guess at the structure, which DFT may not use (34 atoms): 15 s on 4 vCPUs (Intel Xeon).", "The learned potential PET-OMat, screening and relaxations of candidate slabs, 5 runs: from 1.9 min (at most 128 atoms, 1 face) to 11 min (at most 128 atoms, 12 faces) on 16 vCPUs, summing to 21 min.", "r²SCAN relaxation in a fixed cell, 6 runs (cell with vacuum): from 44 s (68 atoms, 3 k-points, 7 steps) to 4.1 min (136 atoms, 6 k-points, 9 steps) on 16 vCPUs, summing to 9.1 min.", "r²SCAN single point, 25 runs: from 16 s (34 atoms, 40 k-points) to 13 min (136 atoms, 45 k-points, cell with vacuum) on 16 vCPUs, summing to 75 min.", "r²SCAN single point with band energies, 3 runs (8 k-points, cell with vacuum): from 2.9 min (102 atoms, bands at 11 k-points) to 3.8 min (136 atoms, bands at 17 k-points) on 16 vCPUs (AMD EPYC), summing to 9.6 min.", "r²SCAN single point with band energies, 2 runs (34 atoms, bands at 1 k-point): 29 s (12 k-points) and 34 s (16 k-points) on 4 vCPUs (AMD EPYC).", "HSE06 single point with band energies (34 atoms, 16 k-points, bands at 1 k-point): 57 s on 32 vCPUs (AMD EPYC).", "HSE06 single point, 2 runs (68 atoms, cell with vacuum): 56 s (2 k-points) and 2.5 min (4 k-points) on 16 vCPUs (AMD EPYC).", "Together these used 32 vCPU-hours.", "These runs were for 7 cuts of its faces together."]}}